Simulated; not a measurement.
{"series": "X–H → H in one of that atom's back bonds (X is the site's own atom), at the dangling bond that H106 leaves in a stack of SiO₂ on Si(001) (model 3), and in stacks of the same bonding, by the channel's share of Ge", "what_changes": "the channel's share of Ge", "about": "These values are gathered from the members' own records, and the series may have further members that aren't given here. A pair of members is compared in the methods that have both. The methods disagree on it if two put it in opposite orders, each by more than any stated margin, and it's otherwise too close to tell if one is within that margin. Signs are counted likewise. A percentage is null where the mean size is within the margin. Agreement between methods doesn't show that they're right.", "quantities": [{"quantity": "the barrier from the start, in eV", "methods_and_checks": [{"for": ["25%: a dangling bond on Si, backed by two Si and one Ge (a centre of the Pb family), with Si₀.₇₅Ge₀.₂₅"], "about": "Plane-wave PAW DFT, with waves that fade out about a cutoff of 510 eV and end at 561, the one k-point (¼, ¼, ¼) and 0.01 eV of Gaussian smearing. A learned potential proposed each route, and r²SCAN and HSE06 each relaxed its ends and its elastic band, unless a member's note says otherwise. The other hybrids are single points on HSE06's path, and the other functionals on r²SCAN's. Each member has its own lowest route, so the partner atoms can differ, as well as what the series changes. A route has a start and an end. Each is this route's own local minimum, with the reactants or the products side by side, and their lowest form can lie well under it. Against 10 measured activation energies of H₂'s reaction with dangling bonds and of the H's loss, with zero-point terms, HSE06 was 0.35 eV off on average (16% of their size). That missed our marks, but beat predicting no change between like cases. The others' mean misses were: HISS 0.36 eV (17%), r²SCAN 0.39 eV (18%). At the Si and Ge of a channel, its barriers counted from H₂ in the gas were on average 0.33 eV too low (21%), and its energies to free an H atom 0.48 eV too high (18%). Some of the measured barriers count from H₂ dissolved in the oxide, which could move that first error by 0.1 eV (6%) either way. Those are all in Si, SiGe, SiC or SiO₂, and no other material's, passivant's or step's energy was checked. On SiO₂ on strained Si₀.₇₅Ge₀.₂₅(001): The disorder of so small a cell leaves a built-in field of about 0.5 V/nm in the film, in HSE06, which shifts its levels with depth. The alloy's order has two planes of pure Si and two of half Ge in turn, which a trend with depth will follow. The three planes beside interface 2 have no Ge."}, {"for": ["50%: a dangling bond on Si, backed by two Si and one Ge (a centre of the Pb family), with Si₀.₅Ge₀.₅"], "about": "Plane-wave PAW DFT, with waves that fade out about a cutoff of 510 eV and end at 561, the one k-point (¼, ¼, ¼) and 0.01 eV of Gaussian smearing. A learned potential proposed each route, and r²SCAN and HSE06 each relaxed its ends and its elastic band, unless a member's note says otherwise. The other hybrids are single points on HSE06's path, and the other functionals on r²SCAN's. Each member has its own lowest route, so the partner atoms can differ, as well as what the series changes. A route has a start and an end. Each is this route's own local minimum, with the reactants or the products side by side, and their lowest form can lie well under it. Against 10 measured activation energies of H₂'s reaction with dangling bonds and of the H's loss, with zero-point terms, HSE06 was 0.35 eV off on average (16% of their size). That missed our marks, but beat predicting no change between like cases. The others' mean misses were: HISS 0.36 eV (17%), r²SCAN 0.39 eV (18%). At the Si and Ge of a channel, its barriers counted from H₂ in the gas were on average 0.33 eV too low (21%), and its energies to free an H atom 0.48 eV too high (18%). Some of the measured barriers count from H₂ dissolved in the oxide, which could move that first error by 0.1 eV (6%) either way. Those are all in Si, SiGe, SiC or SiO₂, and no other material's, passivant's or step's energy was checked. On SiO₂ on strained Si₀.₅Ge₀.₅(001): The disorder of so small a cell leaves a built-in field of about 0.5 V/nm in the film, in HSE06, which shifts its levels with depth."}], "members": [{"member": "25%: a dangling bond on Si, backed by two Si and one Ge (a centre of the Pb family), with Si₀.₇₅Ge₀.₂₅", "HSE06": 1.76, "HISS": 1.95, "r²SCAN": 1.71, "RPBE": 1.61}, {"member": "50%: a dangling bond on Si, backed by two Si and one Ge (a centre of the Pb family), with Si₀.₅Ge₀.₅", "HSE06": 1.75, "HISS": 1.95, "r²SCAN": 1.69, "RPBE": 1.58}], "agreement": {"margin": 0.05, "all methods": {"on_each_member's_sign": {"agree": 2, "disagree": 0}, "on_each_pair's_order": {"agree": 0, "disagree": 0, "too_close_to_tell": 1}}, "HISS against HSE06": {"on_each_member's_sign": {"agree": 2, "disagree": 0}, "on_each_pair's_order": {"agree": 0, "disagree": 0, "too_close_to_tell": 1}, "mean_difference": 0.195, "mean_absolute_difference_as_percent_of_the_mean_size": 11.1, "mean_absolute_difference_in_changes_between_members_as_percent_of_their_mean_size": null}, "r²SCAN against HSE06": {"on_each_member's_sign": {"agree": 2, "disagree": 0}, "on_each_pair's_order": {"agree": 0, "disagree": 0, "too_close_to_tell": 1}, "mean_difference": -0.055, "mean_absolute_difference_as_percent_of_the_mean_size": 3.1, "mean_absolute_difference_in_changes_between_members_as_percent_of_their_mean_size": null}, "RPBE against HSE06": {"on_each_member's_sign": {"agree": 2, "disagree": 0}, "on_each_pair's_order": {"agree": 0, "disagree": 0, "too_close_to_tell": 1}, "mean_difference": -0.16, "mean_absolute_difference_as_percent_of_the_mean_size": 9.1, "mean_absolute_difference_in_changes_between_members_as_percent_of_their_mean_size": null}}}, {"quantity": "the reverse barrier, in eV", "methods_and_checks": [{"for": ["25%: a dangling bond on Si, backed by two Si and one Ge (a centre of the Pb family), with Si₀.₇₅Ge₀.₂₅"], "about": "Plane-wave PAW DFT, with waves that fade out about a cutoff of 510 eV and end at 561, the one k-point (¼, ¼, ¼) and 0.01 eV of Gaussian smearing. A learned potential proposed each route, and r²SCAN and HSE06 each relaxed its ends and its elastic band, unless a member's note says otherwise. The other hybrids are single points on HSE06's path, and the other functionals on r²SCAN's. Each member has its own lowest route, so the partner atoms can differ, as well as what the series changes. A route has a start and an end. Each is this route's own local minimum, with the reactants or the products side by side, and their lowest form can lie well under it. Against 10 measured activation energies of H₂'s reaction with dangling bonds and of the H's loss, with zero-point terms, HSE06 was 0.35 eV off on average (16% of their size). That missed our marks, but beat predicting no change between like cases. The others' mean misses were: HISS 0.36 eV (17%), r²SCAN 0.39 eV (18%). At the Si and Ge of a channel, its barriers counted from H₂ in the gas were on average 0.33 eV too low (21%), and its energies to free an H atom 0.48 eV too high (18%). Some of the measured barriers count from H₂ dissolved in the oxide, which could move that first error by 0.1 eV (6%) either way. Those are all in Si, SiGe, SiC or SiO₂, and no other material's, passivant's or step's energy was checked. On SiO₂ on strained Si₀.₇₅Ge₀.₂₅(001): The disorder of so small a cell leaves a built-in field of about 0.5 V/nm in the film, in HSE06, which shifts its levels with depth. The alloy's order has two planes of pure Si and two of half Ge in turn, which a trend with depth will follow. The three planes beside interface 2 have no Ge."}, {"for": ["50%: a dangling bond on Si, backed by two Si and one Ge (a centre of the Pb family), with Si₀.₅Ge₀.₅"], "about": "Plane-wave PAW DFT, with waves that fade out about a cutoff of 510 eV and end at 561, the one k-point (¼, ¼, ¼) and 0.01 eV of Gaussian smearing. A learned potential proposed each route, and r²SCAN and HSE06 each relaxed its ends and its elastic band, unless a member's note says otherwise. The other hybrids are single points on HSE06's path, and the other functionals on r²SCAN's. Each member has its own lowest route, so the partner atoms can differ, as well as what the series changes. A route has a start and an end. Each is this route's own local minimum, with the reactants or the products side by side, and their lowest form can lie well under it. Against 10 measured activation energies of H₂'s reaction with dangling bonds and of the H's loss, with zero-point terms, HSE06 was 0.35 eV off on average (16% of their size). That missed our marks, but beat predicting no change between like cases. The others' mean misses were: HISS 0.36 eV (17%), r²SCAN 0.39 eV (18%). At the Si and Ge of a channel, its barriers counted from H₂ in the gas were on average 0.33 eV too low (21%), and its energies to free an H atom 0.48 eV too high (18%). Some of the measured barriers count from H₂ dissolved in the oxide, which could move that first error by 0.1 eV (6%) either way. Those are all in Si, SiGe, SiC or SiO₂, and no other material's, passivant's or step's energy was checked. On SiO₂ on strained Si₀.₅Ge₀.₅(001): The disorder of so small a cell leaves a built-in field of about 0.5 V/nm in the film, in HSE06, which shifts its levels with depth."}], "members": [{"member": "25%: a dangling bond on Si, backed by two Si and one Ge (a centre of the Pb family), with Si₀.₇₅Ge₀.₂₅", "HSE06": 0.09, "HISS": 0.13, "r²SCAN": 0.07, "RPBE": 0.03}, {"member": "50%: a dangling bond on Si, backed by two Si and one Ge (a centre of the Pb family), with Si₀.₅Ge₀.₅", "HSE06": 0.1, "HISS": 0.15, "r²SCAN": 0.07, "RPBE": 0.03}], "agreement": {"margin": 0.05, "all methods": {"on_each_member's_sign": {"agree": 0, "disagree": 0, "too_close_to_tell": 2}, "on_each_pair's_order": {"agree": 0, "disagree": 0, "too_close_to_tell": 1}}, "HISS against HSE06": {"on_each_member's_sign": {"agree": 2, "disagree": 0}, "on_each_pair's_order": {"agree": 0, "disagree": 0, "too_close_to_tell": 1}, "mean_difference": 0.045, "mean_absolute_difference_as_percent_of_the_mean_size": 47.4, "mean_absolute_difference_in_changes_between_members_as_percent_of_their_mean_size": null}, "r²SCAN against HSE06": {"on_each_member's_sign": {"agree": 2, "disagree": 0}, "on_each_pair's_order": {"agree": 0, "disagree": 0, "too_close_to_tell": 1}, "mean_difference": -0.025, "mean_absolute_difference_as_percent_of_the_mean_size": 26.3, "mean_absolute_difference_in_changes_between_members_as_percent_of_their_mean_size": null}, "RPBE against HSE06": {"on_each_member's_sign": {"agree": 0, "disagree": 0, "too_close_to_tell": 2}, "on_each_pair's_order": {"agree": 0, "disagree": 0, "too_close_to_tell": 1}, "mean_difference": -0.065, "mean_absolute_difference_as_percent_of_the_mean_size": 68.4, "mean_absolute_difference_in_changes_between_members_as_percent_of_their_mean_size": null}}}, {"quantity": "the reaction energy, in eV", "methods_and_checks": [{"for": ["25%: a dangling bond on Si, backed by two Si and one Ge (a centre of the Pb family), with Si₀.₇₅Ge₀.₂₅"], "about": "Plane-wave PAW DFT, with waves that fade out about a cutoff of 510 eV and end at 561, the one k-point (¼, ¼, ¼) and 0.01 eV of Gaussian smearing. A learned potential proposed each route, and r²SCAN and HSE06 each relaxed its ends and its elastic band, unless a member's note says otherwise. The other hybrids are single points on HSE06's path, and the other functionals on r²SCAN's. Each member has its own lowest route, so the partner atoms can differ, as well as what the series changes. A route has a start and an end. Each is this route's own local minimum, with the reactants or the products side by side, and their lowest form can lie well under it. Against 10 measured activation energies of H₂'s reaction with dangling bonds and of the H's loss, with zero-point terms, HSE06 was 0.35 eV off on average (16% of their size). That missed our marks, but beat predicting no change between like cases. The others' mean misses were: HISS 0.36 eV (17%), r²SCAN 0.39 eV (18%). At the Si and Ge of a channel, its barriers counted from H₂ in the gas were on average 0.33 eV too low (21%), and its energies to free an H atom 0.48 eV too high (18%). Some of the measured barriers count from H₂ dissolved in the oxide, which could move that first error by 0.1 eV (6%) either way. Those are all in Si, SiGe, SiC or SiO₂, and no other material's, passivant's or step's energy was checked. On SiO₂ on strained Si₀.₇₅Ge₀.₂₅(001): The disorder of so small a cell leaves a built-in field of about 0.5 V/nm in the film, in HSE06, which shifts its levels with depth. The alloy's order has two planes of pure Si and two of half Ge in turn, which a trend with depth will follow. The three planes beside interface 2 have no Ge."}, {"for": ["50%: a dangling bond on Si, backed by two Si and one Ge (a centre of the Pb family), with Si₀.₅Ge₀.₅"], "about": "Plane-wave PAW DFT, with waves that fade out about a cutoff of 510 eV and end at 561, the one k-point (¼, ¼, ¼) and 0.01 eV of Gaussian smearing. A learned potential proposed each route, and r²SCAN and HSE06 each relaxed its ends and its elastic band, unless a member's note says otherwise. The other hybrids are single points on HSE06's path, and the other functionals on r²SCAN's. Each member has its own lowest route, so the partner atoms can differ, as well as what the series changes. A route has a start and an end. Each is this route's own local minimum, with the reactants or the products side by side, and their lowest form can lie well under it. Against 10 measured activation energies of H₂'s reaction with dangling bonds and of the H's loss, with zero-point terms, HSE06 was 0.35 eV off on average (16% of their size). That missed our marks, but beat predicting no change between like cases. The others' mean misses were: HISS 0.36 eV (17%), r²SCAN 0.39 eV (18%). At the Si and Ge of a channel, its barriers counted from H₂ in the gas were on average 0.33 eV too low (21%), and its energies to free an H atom 0.48 eV too high (18%). Some of the measured barriers count from H₂ dissolved in the oxide, which could move that first error by 0.1 eV (6%) either way. Those are all in Si, SiGe, SiC or SiO₂, and no other material's, passivant's or step's energy was checked. On SiO₂ on strained Si₀.₅Ge₀.₅(001): The disorder of so small a cell leaves a built-in field of about 0.5 V/nm in the film, in HSE06, which shifts its levels with depth."}], "members": [{"member": "25%: a dangling bond on Si, backed by two Si and one Ge (a centre of the Pb family), with Si₀.₇₅Ge₀.₂₅", "HSE06": 1.67, "HISS": 1.82, "r²SCAN": 1.64, "RPBE": 1.58}, {"member": "50%: a dangling bond on Si, backed by two Si and one Ge (a centre of the Pb family), with Si₀.₅Ge₀.₅", "HSE06": 1.65, "HISS": 1.8, "r²SCAN": 1.62, "RPBE": 1.55}], "agreement": {"margin": 0.05, "all methods": {"on_each_member's_sign": {"agree": 2, "disagree": 0}, "on_each_pair's_order": {"agree": 0, "disagree": 0, "too_close_to_tell": 1}}, "HISS against HSE06": {"on_each_member's_sign": {"agree": 2, "disagree": 0}, "on_each_pair's_order": {"agree": 0, "disagree": 0, "too_close_to_tell": 1}, "mean_difference": 0.15, "mean_absolute_difference_as_percent_of_the_mean_size": 9.0, "mean_absolute_difference_in_changes_between_members_as_percent_of_their_mean_size": null}, "r²SCAN against HSE06": {"on_each_member's_sign": {"agree": 2, "disagree": 0}, "on_each_pair's_order": {"agree": 0, "disagree": 0, "too_close_to_tell": 1}, "mean_difference": -0.03, "mean_absolute_difference_as_percent_of_the_mean_size": 1.8, "mean_absolute_difference_in_changes_between_members_as_percent_of_their_mean_size": null}, "RPBE against HSE06": {"on_each_member's_sign": {"agree": 2, "disagree": 0}, "on_each_pair's_order": {"agree": 0, "disagree": 0, "too_close_to_tell": 1}, "mean_difference": -0.095, "mean_absolute_difference_as_percent_of_the_mean_size": 5.7, "mean_absolute_difference_in_changes_between_members_as_percent_of_their_mean_size": null}}}, {"quantity": "the top's height over the separated reactants, with the site neutral, any molecule in the gas and any carrier at the band edge of the material that each member names, in eV", "methods_and_checks": [{"for": ["25%: a dangling bond on Si, backed by two Si and one Ge (a centre of the Pb family), with Si₀.₇₅Ge₀.₂₅"], "about": "Plane-wave PAW DFT, with waves that fade out about a cutoff of 510 eV and end at 561, the one k-point (¼, ¼, ¼) and 0.01 eV of Gaussian smearing. A learned potential proposed each route, and r²SCAN and HSE06 each relaxed its ends and its elastic band, unless a member's note says otherwise. The other hybrids are single points on HSE06's path, and the other functionals on r²SCAN's. Each member has its own lowest route, so the partner atoms can differ, as well as what the series changes. A route has a start and an end. Each is this route's own local minimum, with the reactants or the products side by side, and their lowest form can lie well under it. Against 10 measured activation energies of H₂'s reaction with dangling bonds and of the H's loss, with zero-point terms, HSE06 was 0.35 eV off on average (16% of their size). That missed our marks, but beat predicting no change between like cases. The others' mean misses were: HISS 0.36 eV (17%), r²SCAN 0.39 eV (18%). At the Si and Ge of a channel, its barriers counted from H₂ in the gas were on average 0.33 eV too low (21%), and its energies to free an H atom 0.48 eV too high (18%). Some of the measured barriers count from H₂ dissolved in the oxide, which could move that first error by 0.1 eV (6%) either way. Those are all in Si, SiGe, SiC or SiO₂, and no other material's, passivant's or step's energy was checked. On SiO₂ on strained Si₀.₇₅Ge₀.₂₅(001): The disorder of so small a cell leaves a built-in field of about 0.5 V/nm in the film, in HSE06, which shifts its levels with depth. The alloy's order has two planes of pure Si and two of half Ge in turn, which a trend with depth will follow. The three planes beside interface 2 have no Ge."}, {"for": ["50%: a dangling bond on Si, backed by two Si and one Ge (a centre of the Pb family), with Si₀.₅Ge₀.₅"], "about": "Plane-wave PAW DFT, with waves that fade out about a cutoff of 510 eV and end at 561, the one k-point (¼, ¼, ¼) and 0.01 eV of Gaussian smearing. A learned potential proposed each route, and r²SCAN and HSE06 each relaxed its ends and its elastic band, unless a member's note says otherwise. The other hybrids are single points on HSE06's path, and the other functionals on r²SCAN's. Each member has its own lowest route, so the partner atoms can differ, as well as what the series changes. A route has a start and an end. Each is this route's own local minimum, with the reactants or the products side by side, and their lowest form can lie well under it. Against 10 measured activation energies of H₂'s reaction with dangling bonds and of the H's loss, with zero-point terms, HSE06 was 0.35 eV off on average (16% of their size). That missed our marks, but beat predicting no change between like cases. The others' mean misses were: HISS 0.36 eV (17%), r²SCAN 0.39 eV (18%). At the Si and Ge of a channel, its barriers counted from H₂ in the gas were on average 0.33 eV too low (21%), and its energies to free an H atom 0.48 eV too high (18%). Some of the measured barriers count from H₂ dissolved in the oxide, which could move that first error by 0.1 eV (6%) either way. Those are all in Si, SiGe, SiC or SiO₂, and no other material's, passivant's or step's energy was checked. On SiO₂ on strained Si₀.₅Ge₀.₅(001): The disorder of so small a cell leaves a built-in field of about 0.5 V/nm in the film, in HSE06, which shifts its levels with depth."}], "members": [{"member": "25%: a dangling bond on Si, backed by two Si and one Ge (a centre of the Pb family), with Si₀.₇₅Ge₀.₂₅", "HSE06": 1.76, "HISS": 1.95, "r²SCAN": 1.71, "RPBE": 1.61}, {"member": "50%: a dangling bond on Si, backed by two Si and one Ge (a centre of the Pb family), with Si₀.₅Ge₀.₅", "HSE06": 1.75, "HISS": 1.95, "r²SCAN": 1.69, "RPBE": 1.58}], "agreement": {"margin": 0.05, "all methods": {"on_each_member's_sign": {"agree": 2, "disagree": 0}, "on_each_pair's_order": {"agree": 0, "disagree": 0, "too_close_to_tell": 1}}, "HISS against HSE06": {"on_each_member's_sign": {"agree": 2, "disagree": 0}, "on_each_pair's_order": {"agree": 0, "disagree": 0, "too_close_to_tell": 1}, "mean_difference": 0.195, "mean_absolute_difference_as_percent_of_the_mean_size": 11.1, "mean_absolute_difference_in_changes_between_members_as_percent_of_their_mean_size": null}, "r²SCAN against HSE06": {"on_each_member's_sign": {"agree": 2, "disagree": 0}, "on_each_pair's_order": {"agree": 0, "disagree": 0, "too_close_to_tell": 1}, "mean_difference": -0.055, "mean_absolute_difference_as_percent_of_the_mean_size": 3.1, "mean_absolute_difference_in_changes_between_members_as_percent_of_their_mean_size": null}, "RPBE against HSE06": {"on_each_member's_sign": {"agree": 2, "disagree": 0}, "on_each_pair's_order": {"agree": 0, "disagree": 0, "too_close_to_tell": 1}, "mean_difference": -0.16, "mean_absolute_difference_as_percent_of_the_mean_size": 9.1, "mean_absolute_difference_in_changes_between_members_as_percent_of_their_mean_size": null}}}]}